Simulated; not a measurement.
{"material": "amorphous Si₉₁B₉ oxide", "nominal_atomic_percent": {"B": 3.05, "O": 66.16, "Si": 30.8}, "how_its_cells_were_made": "The learned potential PET-MAD-S 1.6 cooled 6 melts of about 100 atoms (starting temperature 4500 K) at 120 K/ps, with its pressure corrected to DFT's, to 45% of their starting temperature, and then to 300 K in a few ps. VASP, in r²SCAN+rVV10 without spin, then relaxed each glass's atoms and volume at 0 K. Springs kept the hot anions from pairing. So fast a quench leaves more disorder than a real glass has, and the composition may really crystallise or unmix.", "cell": "Number 6 of 6. One cell's values scatter about the glass's.", "atoms_in_the_cell": {"B": 2, "O": 65, "Si": 31}, "structure": {"method": "A learned potential's quench, last relaxed in r²SCAN+rVV10 by our DFT code.", "cubic_cell_side_angstrom": 11.293, "positions_angstrom": {"B": [[6.65, 9.78, 6.7], [6.72, 3.42, 1.14]], "O": [[6.27, 3.91, 8.59], [9.6, 5.01, 1.63], [5.88, 2.41, 6.55], [9.47, 6.58, 10.8], [4.68, 0.76, 4.96], [3.84, 7.59, 10.88], [7.57, 2.41, 1.4], [8.9, 5.48, 8.51], [10.75, 9.77, 0.22], [2.63, 9.62, 9.72], [1.15, 3.22, 5.79], [9.66, 10.66, 4.53], [6.07, 11.03, 6.93], [8.08, 7.3, 1.47], [4.79, 11.07, 9.35], [10.77, 8.2, 4.77], [6.43, 9.26, 1.28], [8.17, 0.05, 1.88], [11.12, 10.07, 6.64], [2.55, 0.51, 8.32], [3.27, 4.9, 1.99], [0.62, 5.75, 4.78], [1.67, 5.09, 7.41], [2.36, 7.21, 8.77], [9.13, 0.54, 10.92], [10.06, 2.33, 1.29], [4.89, 2.36, 10.25], [6.12, 0.39, 0.29], [11.26, 0.82, 8.37], [3.54, 0.41, 0.24], [6.78, 3.95, 11.17], [9.17, 0.46, 6.93], [9.62, 6.04, 5.98], [3.59, 9.56, 7.29], [10.06, 4.04, 10.52], [0.73, 4.23, 0.95], [5.75, 11.04, 2.91], [5.08, 5.74, 3.83], [1.43, 3.68, 3.34], [3.08, 4.84, 5.07], [2.65, 2.55, 1.25], [1.28, 1.3, 10.59], [5.8, 3.85, 2.08], [4.01, 7.17, 5.92], [4.73, 5.17, 10.26], [9.81, 10.11, 9.0], [8.29, 9.23, 10.84], [10.5, 3.9, 7.32], [1.36, 9.12, 2.0], [4.67, 9.43, 4.84], [0.11, 5.93, 9.25], [1.27, 0.4, 1.77], [5.3, 6.32, 1.32], [7.4, 0.84, 5.02], [10.71, 7.46, 1.63], [5.42, 5.0, 6.34], [7.91, 4.1, 6.53], [1.21, 7.86, 11.04], [0.89, 10.42, 4.21], [5.97, 8.63, 6.97], [1.43, 2.86, 8.5], [6.43, 7.37, 10.63], [3.2, 10.71, 3.12], [0.42, 7.29, 6.97], [7.85, 9.7, 6.07]], "Si": [[11.0, 6.82, 5.6], [1.34, 1.33, 8.98], [4.4, 5.71, 5.3], [10.44, 3.85, 0.81], [10.34, 10.98, 7.74], [7.32, 8.25, 0.38], [9.5, 10.26, 10.59], [8.52, 11.12, 5.58], [4.85, 0.76, 10.66], [9.95, 5.47, 9.74], [2.51, 8.07, 10.13], [6.0, 0.98, 5.86], [3.45, 10.49, 8.62], [0.82, 3.71, 7.29], [2.16, 1.14, 0.64], [8.76, 1.34, 1.03], [9.23, 4.87, 7.04], [6.37, 3.88, 6.99], [1.65, 10.49, 2.8], [4.56, 10.78, 3.95], [5.62, 3.82, 10.04], [2.02, 3.88, 1.87], [9.47, 6.55, 1.13], [10.95, 9.8, 5.04], [5.07, 6.58, 11.04], [0.33, 8.57, 0.89], [6.63, 10.83, 1.6], [1.57, 4.41, 4.76], [4.85, 5.16, 2.33], [4.5, 8.68, 6.27], [1.14, 6.42, 8.12]]}}, "density": {"method": "The volume that VASP's r²SCAN+rVV10 gave after the learned potential's quench.", "known_error": "It was 4% from the measured density (root mean square) in 45 oxide glasses and dense films.", "g_per_cm3": 2.23}, "thermal_conductivity": {"method": "Calculated by the harmonic theory of Allen and Feldman, in r²SCAN+rVV10 without spin, by our plane-wave PAW DFT code. That relaxed the cell's atoms again at its volume, to 0.003 eV/Å, and found its force constants by perturbation theory, at 500 eV and Γ. They were interpolated to 4×4×4 wavevectors, with the long-ranged forces of the Born charges. A mode's diffusivity sums its couplings to the others by the heat flux, and we gave that sum's delta function a Gaussian's standard deviation of 1.6 meV, which is four spacings of the lower half of the modes. The modes have Bose–Einstein statistics, and the structure is frozen at every temperature. Anharmonicity, the long free paths of sound waves, any electrons' heat and a film's interfaces are left out.", "known_error": "It usually reads low, and it failed its check on films. For about 55 bulk oxide glasses at room temperature, it gave a median 0.8 of the measured value, and 0.65 to 1.1 for eight in ten. About a quarter of those were measured as diffusivities, which we multiplied by our own heat capacities. For 19 oxide and nitride films the median was 0.8 too, but that range was 0.5 to 1.6, and it predicted the changes between one laboratory's films no better than assuming none. In–Zn and In–Ga–Zn oxides read 0.45 to 0.75, and no oxide of Hf or Zr could be checked. Other temperatures are nearly unchecked, and the cold values can be much lower still, as Si₃N₄'s was at 100 K.", "at_300_k_w_per_m_k": 0.955, "along_x_y_and_z_at_300_k_w_per_m_k": [0.906, 0.981, 0.977], "by_temperature_w_per_m_k": {"100 K": 0.469, "150 K": 0.655, "200 K": 0.786, "250 K": 0.882, "300 K": 0.955, "400 K": 1.05, "500 K": 1.12, "600 K": 1.16}}, "dielectric_response": {"method": "Perturbation theory in r²SCAN+rVV10 by our DFT code, on a shifted 2×2×2 mesh, with the ions' part from the harmonic modes at Γ. One soft mode can dominate that part in a cell.", "known_error": "These weren't themselves checked against measurements. In 356 oxide cells both constants were a median 2% above those of a method in VASP, whose static constant erred by about 25% against measured oxides. That one was 1.6 to 1.8 times too high for five of nine films with much La or Zr, and only 0.4 to 0.6 of the four highest measured constants, those of Nb₂O₅, SrTa₂O₆, LaLuO₃ and a bismuth borate.", "electronic_dielectric_constant": 2.15, "static_dielectric_constant": 3.8, "mean_born_charges_e": {"B": 2.09, "O": -1.6, "Si": 3.22}}, "run_times": ["r²SCAN+rVV10 relaxation, perturbation theory with a field and Allen–Feldman sums in our DFT code (98 atoms): 413 s on 16 vCPUs (AMD EPYC)."]}